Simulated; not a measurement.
{"formula": "SrCaIrGa", "space_group": "R3m", "property": "optical response and colour of a metal", "method": {"name": "r²SCAN+rVV10", "program": "dft", "known_error": "In our tests on 21 metals, its reflectance near 633 nm missed the measured one by 4 percentage points in the median, but by 19 to 28 in copper, TiN and AuAl₂, and in an earlier test by 38 in VN."}, "notes": ["The spectrum is that of independent particles, without local fields or spin–orbit coupling. The free electrons' damping isn't calculated, but taken as 0.1 eV. The transitions between bands are smeared by 0.1 eV, and their lifetimes, which would smooth peaks and dips, are left out.", "A reflectance is a flat surface's at normal incidence, and the colour is that of its mirror reflection in daylight. They and ε are means over polarisations. The film is free-standing and has that mean ε, and the sunlight is AM1.5G. The sphere is far smaller than the wavelength, and a value for a range is a mean over photon energy. The dip is the lowest clear local minimum from 390 to 750 nm, and its place is only rough.", "Local fields would change ε most for light polarised perpendicular to its layers.", "The lowest plasmon is taken as the first energy at which ε₁ rises through zero with an ε₂ under 2, or under 5 if that zero is sharp. The strongest peak of energy loss can lie far higher."], "structure": {"cell": {"a": 4.262, "c": 23.01}, "sites": [["Sr", "3a", 0, 0, 0], ["Ca", "3a", 0, 0, 0.1719], ["Ir", "3a", 0, 0, 0.4244], ["Ga", "3a", 0, 0, 0.7586]], "relaxed_in": "r²SCAN+rVV10", "starting_structure": "a calculated one from the Alexandria database"}, "values": {"unscreened_plasma_energy_of_free_electrons_eV": 3.47, "least_unscreened_plasma_energy_over_polarisations_eV": 3.12, "polarisation_of_plasmon_and_onset": "across c", "lowest_plasmon_eV": 6.96, "interband_onset_eV": null, "reflectance_percent": {"450 nm": 52, "550 nm": 49, "633 nm": 39, "650 nm": 41}, "permittivity_at_633_nm": {"ε1": 0.07, "ε2": 11}, "dip_in_reflectance": {"wavelength_nm": 620, "reflectance_percent": 39}, "interband_ε2": {"0.5 eV": 99, "0.75 eV": 40, "1 eV": 15, "1.25 eV": 8.0, "1.5 eV": 5.7, "2 eV": 11, "3 eV": 5.7, "5 eV": 3.1}, "colour_CIELAB": {"L*": 74, "a*": -6, "b*": -6, "C*": 8}, "sunlight_absorbed_by_an_opaque_piece_percent": 42, "daylight_through_a_10_nm_film_percent": 34, "width_of_hyperbolic_range_eV": 0.0, "absorption_of_a_small_sphere_in_water_um2_per_um3": {"400 to 700 nm": 25, "700 to 1350 nm": 13}, "mean_interband_ε2_from_800_to_2500_nm": 28}, "ground_state": {"method": "r²SCAN+rVV10", "program": "dft", "energy_above_hull_meV_per_atom": 43, "magnetic_order": "none"}, "notes_on_the_results": {"notes": ["The free electrons' plasma energy is 3.47 eV (3.6 across c and 3.1 along c). The plasmon is given for light polarised across c, where the crystal conducts best. That polarisation's ε₁ first rises through zero at 1.56 eV, but with an ε₂ of 8.2 that is too damped to count as a plasmon. The lowest zero that is sharp, or has little loss, is the plasmon at 6.96 eV. By axis, the lowest plasmons are: 6.96 eV (a zero at 1.56 eV is too damped) across c and none under 8 eV (a zero at 1.90 eV is too damped) along c.", "Up to 8 eV, the mean ε₂ of the transitions between bands has local peaks of 101 at 0.4 eV and 14 at 2.2 eV. For light polarised across c, the ε₂ of the transitions between bands is already over 1 at 0.3 eV, the lowest energy that is looked at, so no onset is given. A clear window, in which it stays under 1 just above the plasmon, is looked for only where the plasmon lies under 5 eV.", "At 633 nm, by axis, ε is −0.35 + 14i across c and 0.91 + 3.3i along c. Depending on the polarisation, it reflects 49% across c and 20% along c, a contrast of 29 points.", "Between 0.5 and 5 eV, a small sphere of it in water absorbs with its most prominent peak at 3.82 eV, where its cross-section for each volume is 98 μm² per μm³ and ε is −2.4 + 2.9i for the polarisation that absorbs most. The sphere's plasmon needs ε₁ near −3.5 and a small ε₂.", "From 4.35 eV to 5.97 eV, ε₁ is negative for one polarisation and positive for another, and that is the widest of several such stretches. But to count as hyperbolic it has to be larger in size than ε₂ in both, and no such range is 0.05 eV wide. Within that stretch it comes nearest at 4.83 eV, where ε is −1.1 + 2.9i across c and 1.2 + 3.0i along c."]}, "run_times": {"this_property": ["r²SCAN+rVV10 single point with independent-particle optics (4 atoms, 500 k-points, 75 bands, k·p interpolation between the k-points): 51 s on 4 vCPUs (AMD EPYC)."]}}